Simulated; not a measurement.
{"formula": "Cd2CP2O6Cl2·5H2O", "space_group": "P-1", "property": "electric field gradients and quadrupole couplings", "method": {"name": "r²SCAN+rVV10", "program": "dft", "known_error": "In our tests on 74 crystals, 83 quadrupole couplings of various elements lay typically 10% from the measured ones, and within 25% four times in five, though small ones can be far off."}, "notes": ["The gradients are for atoms at rest. Vzz is the tensor's principal value of largest size. A coupling is the size of eQVzz/h, for the isotope's tabulated quadrupole moment Q (Stone, IAEA, INDC(NDS)-0833, 2021). A site's number counts its element's sites in the structure's order.", "Our tests had no ²H. Where water or a CH₃, NH₃ or NH₄ group turns, a measured coupling is an average, and can be far smaller.", "The remaining notes are on the crystal's structure and ground state.", "The gap in r²SCAN+rVV10 is typically 20 to 30% too narrow, by our tests."], "caution": "Some of these results are doubtful; see the notes after them.", "values": {"sites": {"Cd1": {"Vzz_1e21_V_per_m2": 4.07, "asymmetry": 0.39}, "Cd2": {"Vzz_1e21_V_per_m2": 10.5, "asymmetry": 0.25}, "H1": {"Vzz_1e21_V_per_m2": 2.99, "asymmetry": 0.09, "isotope": "2H", "quadrupole_coupling_size_MHz": 0.207, "highest_NQR_line_MHz": 0.16}, "H2": {"Vzz_1e21_V_per_m2": 2.86, "asymmetry": 0.16, "isotope": "2H", "quadrupole_coupling_size_MHz": 0.198, "highest_NQR_line_MHz": 0.156}, "H3": {"Vzz_1e21_V_per_m2": 3.06, "asymmetry": 0.11, "isotope": "2H", "quadrupole_coupling_size_MHz": 0.211, "highest_NQR_line_MHz": 0.164}, "H4": {"Vzz_1e21_V_per_m2": 4.24, "asymmetry": 0.1, "isotope": "2H", "quadrupole_coupling_size_MHz": 0.293, "highest_NQR_line_MHz": 0.227}, "H5": {"Vzz_1e21_V_per_m2": 3.58, "asymmetry": 0.13, "isotope": "2H", "quadrupole_coupling_size_MHz": 0.247, "highest_NQR_line_MHz": 0.194}, "H6": {"Vzz_1e21_V_per_m2": 2.98, "asymmetry": 0.11, "isotope": "2H", "quadrupole_coupling_size_MHz": 0.206, "highest_NQR_line_MHz": 0.16}, "H7": {"Vzz_1e21_V_per_m2": 3.36, "asymmetry": 0.14, "isotope": "2H", "quadrupole_coupling_size_MHz": 0.232, "highest_NQR_line_MHz": 0.183}, "H8": {"Vzz_1e21_V_per_m2": 3.43, "asymmetry": 0.12, "isotope": "2H", "quadrupole_coupling_size_MHz": 0.237, "highest_NQR_line_MHz": 0.185}, "H9": {"Vzz_1e21_V_per_m2": 3.19, "asymmetry": 0.09, "isotope": "2H", "quadrupole_coupling_size_MHz": 0.221, "highest_NQR_line_MHz": 0.17}, "H10": {"Vzz_1e21_V_per_m2": 3.62, "asymmetry": 0.11, "isotope": "2H", "quadrupole_coupling_size_MHz": 0.25, "highest_NQR_line_MHz": 0.195}, "C": {"Vzz_1e21_V_per_m2": -4.95, "asymmetry": 0.63}, "P1": {"Vzz_1e21_V_per_m2": 3.04, "asymmetry": 0.27}, "P2": {"Vzz_1e21_V_per_m2": 2.06, "asymmetry": 0.89}, "O1": {"Vzz_1e21_V_per_m2": 8.43, "asymmetry": 0.59, "isotope": "17O", "quadrupole_coupling_size_MHz": 5.22, "highest_NQR_line_MHz": 1.48}, "O2": {"Vzz_1e21_V_per_m2": 8.29, "asymmetry": 0.7, "isotope": "17O", "quadrupole_coupling_size_MHz": 5.13, "highest_NQR_line_MHz": 1.43}, "O3": {"Vzz_1e21_V_per_m2": -10.3, "asymmetry": 0.92, "isotope": "17O", "quadrupole_coupling_size_MHz": 6.36, "highest_NQR_line_MHz": 1.7}, "O4": {"Vzz_1e21_V_per_m2": 8.01, "asymmetry": 0.73, "isotope": "17O", "quadrupole_coupling_size_MHz": 4.96, "highest_NQR_line_MHz": 1.37}, "O5": {"Vzz_1e21_V_per_m2": -14.1, "asymmetry": 0.7, "isotope": "17O", "quadrupole_coupling_size_MHz": 8.73, "highest_NQR_line_MHz": 2.43}, "O6": {"Vzz_1e21_V_per_m2": -13.3, "asymmetry": 0.87, "isotope": "17O", "quadrupole_coupling_size_MHz": 8.24, "highest_NQR_line_MHz": 2.23}, "O7": {"Vzz_1e21_V_per_m2": 10.6, "asymmetry": 0.97, "isotope": "17O", "quadrupole_coupling_size_MHz": 6.58, "highest_NQR_line_MHz": 1.75}, "O8": {"Vzz_1e21_V_per_m2": 7.69, "asymmetry": 0.34, "isotope": "17O", "quadrupole_coupling_size_MHz": 4.76, "highest_NQR_line_MHz": 1.4}, "O9": {"Vzz_1e21_V_per_m2": 9.13, "asymmetry": 0.47, "isotope": "17O", "quadrupole_coupling_size_MHz": 5.65, "highest_NQR_line_MHz": 1.63}, "O10": {"Vzz_1e21_V_per_m2": 8.61, "asymmetry": 0.5, "isotope": "17O", "quadrupole_coupling_size_MHz": 5.33, "highest_NQR_line_MHz": 1.53}, "O11": {"Vzz_1e21_V_per_m2": -13.1, "asymmetry": 0.74, "isotope": "17O", "quadrupole_coupling_size_MHz": 8.1, "highest_NQR_line_MHz": 2.23}, "Cl1": {"Vzz_1e21_V_per_m2": 36.7, "asymmetry": 0.16, "Vzz_axis": "towards a neighbouring C", "isotope": "35Cl", "quadrupole_coupling_size_MHz": 72.6, "highest_NQR_line_MHz": 36.4}, "Cl2": {"Vzz_1e21_V_per_m2": 37.1, "asymmetry": 0.07, "Vzz_axis": "towards a neighbouring C", "isotope": "35Cl", "quadrupole_coupling_size_MHz": 73.2, "highest_NQR_line_MHz": 36.7}}}, "structure": {"cell": {"a": 5.639, "b": 9.442, "c": 12.225, "alpha": 77.09, "beta": 82.26, "gamma": 74.2}, "sites": [["Cd", "2i", 0.1321, 0.079, 0.2514], ["Cd", "2i", 0.2594, 0.3931, 0.9234], ["H", "2i", 0.0642, 0.8267, 0.963], ["H", "2i", 0.1267, 0.175, 0.6141], ["H", "2i", 0.2469, 0.7428, 0.8771], ["H", "2i", 0.2065, 0.279, 0.5023], ["H", "2i", 0.2229, 0.8541, 0.5644], ["H", "2i", 0.2656, 0.0493, 0.4639], ["H", "2i", 0.3798, 0.7954, 0.6703], ["H", "2i", 0.3912, 0.9376, 0.8793], ["H", "2i", 0.4565, 0.91, 0.4242], ["H", "2i", 0.5179, 0.0621, 0.8942], ["C", "2i", 0.159, 0.5574, 0.265], ["P", "2i", 0.1351, 0.7515, 0.1807], ["P", "2i", 0.3021, 0.401, 0.1889], ["O", "2i", 0.0463, 0.232, 0.9063], ["O", "2i", 0.0395, 0.8547, 0.2644], ["O", "2i", 0.1432, 0.8434, 0.8852], ["O", "2i", 0.1216, 0.421, 0.0998], ["O", "2i", 0.2133, 0.8154, 0.6454], ["O", "2i", 0.2402, 0.1771, 0.5443], ["O", "2i", 0.2802, 0.9641, 0.4265], ["O", "2i", 0.3218, 0.2561, 0.2751], ["O", "2i", 0.3917, 0.759, 0.1272], ["O", "2i", 0.4463, 0.5789, 0.8639], ["O", "2i", 0.4498, 0.0411, 0.1166], ["Cl", "2i", 0.1509, 0.4579, 0.6873], ["Cl", "2i", 0.3171, 0.5311, 0.3886]], "relaxed_in": "r²SCAN+rVV10", "starting_structure": "a measured one from the Crystallography Open Database"}, "ground_state": {"method": "r²SCAN+rVV10", "program": "dft", "energy_above_hull_meV_per_atom": 144, "magnetic_order": "none"}, "notes_on_the_results": {"notes": ["By Löwdin's projections, Cl1's p orbital along the axis of Vzz holds 1.25 electrons, and the two across it 1.94 each on average; Cl2's p orbital along the axis of Vzz holds 1.26 electrons, and the two across it 1.94 each on average. These counts move charge from anions to cations, so they compare only between sites with like neighbours, and to about 0.03 electron. In our tests such counts followed large changes of a gradient, but not always those of about 10%.", "Where the asymmetry is near 1, Vzz's sign and axis say little."]}, "run_times": {"this_property": ["r²SCAN+rVV10 single point with electric field gradients (56 atoms, 80 k-points): 36 s on 16 vCPUs (AMD EPYC).", "r²SCAN+rVV10 single point (56 atoms, 80 k-points): 56 s on 16 vCPUs (AMD EPYC).", "Together these used 25 vCPU-minutes."]}}